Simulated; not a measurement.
{"formula": "RaCu2O4", "space_group": "I4_1/a", "property": "band gap", "method": {"name": "HSE06, without phonons or spin–orbit coupling, but for the values that name the coupling", "program": "dft", "known_error": "In our one test on a compound with trivalent Cu, Ag or Au, the mixed-valent AgO, HSE06's gap was a few tenths of an eV narrower than the measured one, though it often overstates other metals' gaps between d levels."}, "notes": ["If this gap lies between the filled and the empty d levels of Cu, HSE06 may overstate it, since in pyrite it sets such levels over 1 eV farther apart than GW does (Zhang and Jiang, 2021, Front. Chem. 9, 747972).", "HSE06's band edges were sought on its k-mesh, at points where the ground state's bands lie at or near their edges, and where its own levels pointed to a narrower gap. So a place that symmetry doesn't fix is usually taken from those bands, and is only rough.", "The change that spin–orbit coupling makes to the gap is from HSE06 made self-consistent with it.", "Coordinates of k are in the reciprocal axes of the conventional cell.", "The remaining notes are on the crystal's structure and ground state.", "Nearly all the compounds of Ra from which the hull is built are copies of like elements' compounds, so a missing competing phase is likelier than usual."], "values": {"band_gap_eV": 2.12, "gap_type": "indirect, but nearly direct", "valence_top_at": "near k = (0.4, 0, 0)", "conduction_bottom_at": "near k = (0.4, 0.4, 0)", "least_direct_gap_eV": 2.15, "least_direct_gap_at": "near k = (0.4, 0, 0)", "band_gap_with_spin_orbit_eV": 2.08, "least_direct_gap_with_spin_orbit_eV": 2.1}, "structure": {"origin_choice": 2, "cell": {"a": 6.422, "c": 9.45}, "sites": [["Ra", "4a", 0, 0.25, 0.125], ["Cu", "8d", 0, 0, 0.5], ["O", "16f", 0.1496, 0.013, 0.6654]], "relaxed_in": "r²SCAN", "starting_structure": "a guess, made by putting other elements into another crystal's structure, with its cell estimated from like compounds, by learned potentials and a fit to DFT's volumes"}, "ground_state": {"method": "r²SCAN", "program": "dft", "energy_above_hull_meV_per_atom": 0, "band_gap_eV": 0.93, "band_gap_with_spin_orbit_eV": 0.9, "magnetic_order": "none"}, "notes_on_the_results": {"notes": ["In hindsight, the test on AgO probably shows no error of HSE06's."]}, "run_times": {"this_property": ["HSE06 single point with band energies (14 atoms, 75 k-points, bands at 9 k-points): 27 s on 32 vCPUs (Intel Xeon).", "HSE06 single point with band energies (14 atoms, 3×3×3 k-mesh, bands at 3 k-points): 13 s on 16 vCPUs (Intel Xeon).", "HSE06+SOC single point with band energies (14 atoms, 3×3×3 k-mesh, bands at 3 k-points): 7.2 min on 32 vCPUs (Intel Xeon).", "Together these used 4.1 vCPU-hours."]}}